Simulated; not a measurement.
{"material": "amorphous Hf₅₇Al₄₃ oxynitride with 22% N", "nominal_atomic_percent": {"Al": 16.49, "Hf": 21.85, "N": 13.56, "O": 48.09}, "how_its_cells_were_made": "The learned potential PET-MAD-S 1.6 cooled 6 melts of about 100 atoms (starting temperature 4000 to 4500 K) at 88 to 99 K/ps, with its pressure corrected to DFT's, to 45% of their starting temperature, and then to 300 K in a few ps. VASP, in r²SCAN+rVV10 without spin, then relaxed each glass's atoms and volume at 0 K. Springs kept the hot anions from pairing. So fast a quench leaves more disorder than a real glass has, and the composition may really crystallise or unmix.", "cell": "Number 1 of 6. One cell's values scatter about the glass's.", "atoms_in_the_cell": {"Al": 16, "Hf": 22, "N": 14, "O": 47}, "structure": {"method": "A learned potential's quench, last relaxed in r²SCAN+rVV10 by our DFT code.", "cubic_cell_side_angstrom": 10.571, "positions_angstrom": {"Al": [[5.41, 5.65, 8.57], [2.71, 7.01, 8.03], [4.73, 9.02, 6.27], [2.42, 7.36, 5.2], [6.27, 4.72, 0.87], [7.58, 7.13, 2.32], [5.56, 2.35, 2.57], [0.5, 3.29, 4.78], [9.91, 3.71, 7.33], [7.86, 0.46, 2.95], [10.14, 6.4, 5.45], [7.68, 8.7, 5.67], [4.72, 2.64, 9.87], [1.7, 0.14, 4.09], [4.11, 1.36, 5.13], [2.19, 0.77, 9.68]], "Hf": [[0.58, 7.34, 10.17], [8.27, 3.94, 3.72], [4.96, 9.63, 3.21], [8.4, 2.16, 10.14], [4.42, 6.64, 3.21], [10.29, 1.57, 2.02], [10.04, 8.91, 3.78], [2.76, 2.15, 2.06], [6.87, 5.93, 5.91], [2.14, 9.55, 1.4], [6.92, 0.02, 8.26], [1.25, 9.37, 6.81], [6.59, 3.15, 7.23], [8.36, 5.77, 9.64], [3.44, 5.71, 0.17], [0.74, 4.06, 10.02], [1.05, 5.75, 2.47], [8.81, 0.9, 5.64], [8.82, 9.47, 0.18], [4.8, 8.85, 9.95], [3.73, 4.54, 5.51], [2.23, 2.12, 7.27]], "N": [[7.16, 5.82, 8.03], [4.28, 7.03, 9.18], [0.45, 10.21, 2.71], [2.03, 7.21, 1.22], [1.65, 1.12, 0.82], [5.01, 4.46, 9.93], [3.21, 0.18, 2.92], [3.19, 2.17, 9.05], [7.42, 3.93, 5.57], [2.61, 5.84, 3.92], [10.1, 2.76, 0.35], [8.15, 9.8, 4.28], [8.53, 0.69, 1.25], [8.81, 1.86, 3.74]], "O": [[4.0, 8.21, 4.45], [8.48, 2.93, 8.09], [8.81, 8.36, 2.0], [10.49, 6.87, 3.72], [5.18, 4.82, 7.0], [1.63, 8.94, 4.61], [2.04, 3.49, 5.66], [0.33, 9.25, 0.22], [1.97, 5.75, 9.3], [10.4, 10.19, 5.59], [4.26, 8.72, 1.44], [9.15, 7.65, 9.75], [1.38, 0.39, 8.11], [4.8, 5.46, 1.68], [5.29, 5.54, 4.56], [4.29, 2.6, 3.79], [8.15, 9.71, 6.98], [6.97, 1.3, 6.58], [6.14, 7.92, 2.97], [5.03, 10.43, 5.2], [2.48, 0.7, 5.66], [6.74, 9.37, 10.09], [8.71, 0.32, 9.23], [4.35, 2.55, 6.42], [10.4, 4.11, 3.28], [7.9, 5.89, 3.54], [6.72, 3.62, 2.35], [3.11, 8.49, 6.77], [1.26, 2.02, 3.57], [0.82, 3.2, 8.18], [10.28, 2.27, 6.08], [6.21, 1.85, 9.16], [1.38, 8.12, 8.51], [0.8, 7.35, 6.19], [10.43, 5.63, 0.61], [6.13, 0.71, 2.79], [6.12, 7.95, 6.01], [8.59, 7.18, 5.74], [3.09, 9.88, 10.09], [4.6, 2.29, 1.09], [3.0, 6.07, 6.55], [9.95, 5.04, 8.69], [2.19, 4.21, 1.14], [5.16, 9.63, 7.98], [7.61, 4.0, 10.49], [10.15, 4.71, 5.81], [7.18, 6.3, 0.8]]}}, "density": {"method": "The volume that VASP's r²SCAN+rVV10 gave after the learned potential's quench.", "known_error": "It was 4% from the measured density (root mean square) in 45 oxide glasses and dense films.", "g_per_cm3": 7.46}, "thermal_conductivity": {"method": "Calculated by the harmonic theory of Allen and Feldman, in r²SCAN+rVV10 without spin, by our plane-wave PAW DFT code. That relaxed the cell's atoms again at its volume, to 0.003 eV/Å, and found its force constants by perturbation theory, at 500 eV and Γ. They were interpolated to 4×4×4 wavevectors, with the long-ranged forces of the Born charges. A mode's diffusivity sums its couplings to the others by the heat flux, and we gave that sum's delta function a Gaussian's standard deviation of 1.3 meV, which is four spacings of the lower half of the modes. The modes have Bose–Einstein statistics, and the structure is frozen at every temperature. Anharmonicity, the long free paths of sound waves, any electrons' heat and a film's interfaces are left out.", "known_error": "It usually reads low, and it failed its check on films. For about 55 bulk oxide glasses at room temperature, it gave a median 0.8 of the measured value, and 0.65 to 1.1 for eight in ten. About a quarter of those were measured as diffusivities, which we multiplied by our own heat capacities. For 19 oxide and nitride films the median was 0.8 too, but that range was 0.5 to 1.6, and it predicted the changes between one laboratory's films no better than assuming none. In–Zn and In–Ga–Zn oxides read 0.45 to 0.75, and no oxide of Hf or Zr could be checked. Other temperatures are nearly unchecked, and the cold values can be much lower still, as Si₃N₄'s was at 100 K.", "cautions": ["Some of these results are doubtful; see the notes after them."], "at_300_k_w_per_m_k": 0.835, "along_x_y_and_z_at_300_k_w_per_m_k": [0.827, 0.841, 0.836], "by_temperature_w_per_m_k": {"100 K": 0.362, "150 K": 0.527, "200 K": 0.659, "250 K": 0.76, "300 K": 0.835, "400 K": 0.931, "500 K": 0.987, "600 K": 1.02}, "notes_on_the_results": {"cautions": ["In this cell, some interpolated modes away from Γ are imaginary, and are left out."]}}, "dielectric_response": {"method": "Perturbation theory in r²SCAN+rVV10 by our DFT code, on a shifted 2×2×2 mesh, with the ions' part from the harmonic modes at Γ. One soft mode can dominate that part in a cell.", "known_error": "These weren't themselves checked against measurements. In 356 oxide cells both constants were a median 2% above those of a method in VASP, whose static constant erred by about 25% against measured oxides. That one was 1.6 to 1.8 times too high for five of nine films with much La or Zr, and only 0.4 to 0.6 of the four highest measured constants, those of Nb₂O₅, SrTa₂O₆, LaLuO₃ and a bismuth borate.", "electronic_dielectric_constant": 4.38, "static_dielectric_constant": 23.4, "mean_born_charges_e": {"Al": 2.91, "Hf": 4.78, "N": -2.91, "O": -2.36}}, "run_times": ["r²SCAN+rVV10 relaxation, perturbation theory with a field and Allen–Feldman sums in our DFT code (99 atoms): 672 s on 16 vCPUs (AMD EPYC)."]}